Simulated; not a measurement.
{"material": "PdS₂ on WSSe", "family": "stacked monolayers of transition-metal dichalcogenides", "design": {"first": "WSSe", "second": "PdS2"}, "what": "The band offsets of one monolayer on another. The barrier for an electron is the second sheet's conduction edge less the first's, and for a hole the first's valence edge less the second's. Where a sheet's two faces are of different elements, the one named last faces the other sheet. A polar sheet's free structure may be given either way up. No sheet's stability was tested. Structures are Cartesian, in Å.", "method": "Each free sheet is relaxed in r²SCAN+rVV10 within its structure type, after a rough relaxation in PBEsol. Its band edges against the vacuum are HSE06's, with r²SCAN's shift by spin–orbit coupling. A slightly strained common cell, relaxed in r²SCAN+rVV10, adds the dipole that joining makes. It stands for a twisted or incommensurate stack, on which the spacing and binding depend. The sheets' mixing of states and screening of each other are left out, as are excitons, and an alloy is one ordered cell. All is in VASP, without spin polarisation.", "check_against_measurements": {"summary": "Five measured barriers for electrons, all between dichalcogenides of Mo, W or Pt, were missed by 0.07 eV on average, and the difference between two that share a sheet by 0.13 eV, against 0.29 for predicting no change. Three are differences of excitons' energies that neglect their binding, so are probably too small (Baranowski 2017, Catanzaro 2023, Zhao 2024), one is converted from a valence offset (Li 2021, with Goryca 2019's gaps), and the only one from tunnelling spectra was missed by 0.26 eV (Zhang 2025). No polar sheet, no sheet of Zr, Hf or Pd, and no gap or binding energy was checked.", "properties": {"barrier for electrons": {"bar": "missed, with only five measured junctions and four independent changes, where it asks for six of each (their error in a change was 0.13 eV, against 0.29 for predicting none)", "least_change_taken_as_resolved": "0.3 eV"}}, "failed": {"barrier for holes": "an error in a change of 1.12 eV, against a bar of 0.35 and 1.07 for predicting no change, mostly through three doubtful measurements among nine"}}, "first": {"name": "WSSe", "formula": "WSeS", "structure_type": "trigonal prisms, like MoS₂", "edges_against_the_facing_vacuum_eV": {"r2SCAN": {"valence": -5.272, "conduction": -3.432}, "HSE06": {"valence": -5.459, "conduction": -3.272}, "HSE06_with_spin_orbit_shift": {"valence": -5.229, "conduction": -3.325}}, "edges_in_this_cell's_zone": ["K", "K"], "gap_eV": 1.904, "least_direct_gap_eV": 1.904, "vacuum_rise_from_far_to_facing_side_eV": -0.709, "before_relaxing": {"symbols": ["S", "W", "Se"], "cell": [[3.1702, 0.0, 0.0], [-1.5851, 2.745474, 0.0], [0.0, 0.0, 17.387262]], "positions": [[0.0, 1.830316, 7.0], [0.0, 0.0, 8.583144], [0.0, 1.830316, 10.387262]]}, "relaxed": {"symbols": ["S", "W", "Se"], "cell": [[3.237731, 0.0, 0.0], [-1.618866, 2.803957, 0.0], [0.0, 0.0, 17.230382]], "positions": [[-0.0, 1.869305, 7.0], [-0.0, 0.0, 8.529773], [-0.0, 1.869305, 10.230382]]}}, "second": {"name": "PdS2", "formula": "PdS2", "structure_type": "pentagons, like PdSe₂", "edges_against_the_facing_vacuum_eV": {"r2SCAN": {"valence": -5.717, "conduction": -4.298}, "HSE06": {"valence": -6.219, "conduction": -3.982}, "HSE06_with_spin_orbit_shift": {"valence": -6.212, "conduction": -3.998}}, "edges_in_this_cell's_zone": ["0.41 Å⁻¹ from Γ", "0.81 Å⁻¹ from Γ"], "gap_eV": 2.214, "least_direct_gap_eV": 2.674, "vacuum_rise_from_far_to_facing_side_eV": -0.0, "before_relaxing": {"symbols": ["Pd", "Pd", "S", "S", "S", "S"], "cell": [[5.4168, 0.0, 0.0], [0.0, 5.5388, 0.0], [0.0, 0.0, 15.3176]], "positions": [[0.0, 0.0, 7.6588], [2.7084, 2.7694, 7.6588], [2.112552, -0.636962, 7.0], [-2.112552, 0.636962, 8.3176], [0.595848, 2.132438, 7.0], [-0.595848, -2.132438, 8.3176]]}, "relaxed": {"symbols": ["Pd", "Pd", "S", "S", "S", "S"], "cell": [[5.40475, 0.0, 0.0], [0.0, 5.522563, 0.0], [0.0, 0.0, 15.2937]], "positions": [[0.0, 0.0, 7.64685], [2.702375, 2.761282, 7.64685], [2.150235, 4.914822, 7.0], [3.254515, 0.607741, 8.2937], [0.55214, 2.15354, 7.0], [4.85261, 3.369023, 8.2937]]}}, "alignment": "type II, with electrons in PdS₂ and holes in WSSe, 1.26 eV apart", "barriers_from_first_into_second_eV": {"electron": -0.647, "hole": 0.958}, "stack": {"principal_strains": [[0.0209, -0.0194], [0.0206, -0.0197]], "spacing_A": 3.334, "rigid_binding_meV_per_A2": 16.72, "rise_of_second_sheet_by_the_dipole_eV": 0.025, "before_relaxing": {"symbols": ["S", "W", "Se", "S", "W", "Se", "S", "W", "Se", "S", "W", "Se", "S", "W", "Se", "S", "W", "Se", "S", "W", "Se", "S", "W", "Se", "S", "W", "Se", "S", "W", "Se", "S", "W", "Se", "S", "W", "Se", "S", "W", "Se", "S", "W", "Se", "S", "W", "Se", "S", "W", "Se", "S", "W", "Se", "S", "W", "Se", "S", "W", "Se", "S", "W", "Se", "S", "W", "Se", "S", "W", "Se", "S", "W", "Se", "Pd", "Pd", "S", "S", "S", "S", "Pd", "Pd", "S", "S", "S", "S", "Pd", "Pd", "S", "S", "S", "S", "Pd", "Pd", "S", "S", "S", "S", "Pd", "Pd", "S", "S", "S", "S", "Pd", "Pd", "S", "S", "S", "S", "Pd", "Pd", "S", "S", "S", "S"], "cell": [[11.908436, 0.0, 0.0], [-2.489024, 17.553904, 0.0], [0.0, 0.0, 21.863082]], "positions": [[6.717442, 13.483433, 7.0], [7.155277, 15.264265, 8.529773], [6.717442, 13.483433, 10.230382], [7.668074, 10.430581, 7.0], [8.105909, 12.211412, 8.529773], [7.668074, 10.430581, 10.230382], [8.618706, 7.377728, 7.0], [9.056541, 9.158559, 8.529773], [8.618706, 7.377728, 10.230382], [9.569338, 4.324875, 7.0], [10.007173, 6.105706, 8.529773], [9.569338, 4.324875, 10.230382], [10.51997, 1.272022, 7.0], [10.957804, 3.052853, 8.529773], [10.51997, 1.272022, 10.230382], [3.502676, 14.246647, 7.0], [3.94051, 16.027478, 8.529773], [3.502676, 14.246647, 10.230382], [4.453307, 11.193794, 7.0], [4.891142, 12.974625, 8.529773], [4.453307, 11.193794, 10.230382], [5.403939, 8.140941, 7.0], [5.841774, 9.921772, 8.529773], [5.403939, 8.140941, 10.230382], [6.354571, 5.088088, 7.0], [6.792406, 6.868919, 8.529773], [6.354571, 5.088088, 10.230382], [7.305203, 2.035235, 7.0], [7.743037, 3.816066, 8.529773], [7.305203, 2.035235, 10.230382], [5.766811, 16.536286, 7.0], [8.693669, 0.763213, 8.529773], [5.766811, 16.536286, 10.230382], [0.287909, 15.00986, 7.0], [0.725743, 16.790691, 8.529773], [0.287909, 15.00986, 10.230382], [1.23854, 11.957007, 7.0], [1.676375, 13.737838, 8.529773], [1.23854, 11.957007, 10.230382], [2.189172, 8.904154, 7.0], [2.627007, 10.684985, 8.529773], [2.189172, 8.904154, 10.230382], [3.139804, 5.851301, 7.0], [3.577639, 7.632132, 8.529773], [3.139804, 5.851301, 10.230382], [4.090436, 2.798448, 7.0], [4.52827, 4.579279, 8.529773], [4.090436, 2.798448, 10.230382], [2.552044, 17.2995, 7.0], [5.478902, 1.526426, 8.529773], [2.552044, 17.2995, 10.230382], [9.932209, 12.72022, 7.0], [-1.538392, 14.501051, 8.529773], [9.932209, 12.72022, 10.230382], [-1.025595, 9.667367, 7.0], [-0.58776, 11.448198, 8.529773], [-1.025595, 9.667367, 10.230382], [-0.074963, 6.614514, 7.0], [0.362872, 8.395345, 8.529773], [-0.074963, 6.614514, 10.230382], [0.875669, 3.561661, 7.0], [1.313503, 5.342493, 8.529773], [0.875669, 3.561661, 10.230382], [1.8263, 0.508809, 7.0], [2.264135, 2.28964, 8.529773], [1.8263, 0.508809, 10.230382], [8.981578, 15.773073, 7.0], [0.0, 0.0, 8.529773], [8.981578, 15.773073, 10.230382], [4.981372, 15.216204, 14.216232], [3.813529, 11.454652, 14.216232], [5.239286, 9.755064, 14.863082], [2.387772, 13.154242, 13.569382], [5.437025, 13.00425, 14.863082], [2.190033, 9.905055, 13.569382], [7.393727, 10.200802, 14.216232], [6.225884, 6.439251, 14.216232], [7.651641, 4.739663, 14.863082], [4.800127, 8.13884, 13.569382], [7.84938, 7.988849, 14.863082], [4.602387, 4.889654, 13.569382], [9.806081, 5.185401, 14.216232], [8.638239, 1.42385, 14.216232], [7.574972, 17.278166, 14.863082], [7.212482, 3.123439, 13.569382], [10.261735, 2.973448, 14.863082], [4.525719, 17.428157, 13.569382], [0.233331, 12.708503, 14.216232], [-0.934512, 8.946952, 14.216232], [0.491245, 7.247363, 14.863082], [9.548168, 10.646541, 13.569382], [0.688984, 10.49655, 14.863082], [9.350428, 7.397354, 13.569382], [2.645686, 7.693102, 14.216232], [1.477843, 3.93155, 14.216232], [2.9036, 2.231962, 14.863082], [0.052086, 5.63114, 13.569382], [3.101339, 5.481149, 14.863082], [11.762783, 2.381953, 13.569382], [5.058041, 2.677701, 14.216232], [1.401174, 16.470053, 14.216232], [2.826931, 14.770465, 14.863082], [2.464441, 0.615738, 13.569382], [5.513694, 0.465747, 14.863082], [-0.222322, 14.920456, 13.569382], [0.31, 0.17, 14.216232], [8.56157, 13.962353, 14.216232], [9.987327, 12.262765, 14.863082], [7.135813, 15.661942, 13.569382], [-1.72337, 15.511951, 14.863082], [6.938073, 12.412756, 13.569382]]}, "relaxed": {"symbols": ["S", "W", "Se", "S", "W", "Se", "S", "W", "Se", "S", "W", "Se", "S", "W", "Se", "S", "W", "Se", "S", "W", "Se", "S", "W", "Se", "S", "W", "Se", "S", "W", "Se", "S", "W", "Se", "S", "W", "Se", "S", "W", "Se", "S", "W", "Se", "S", "W", "Se", "S", "W", "Se", "S", "W", "Se", "S", "W", "Se", "S", "W", "Se", "S", "W", "Se", "S", "W", "Se", "S", "W", "Se", "S", "W", "Se", "Pd", "Pd", "S", "S", "S", "S", "Pd", "Pd", "S", "S", "S", "S", "Pd", "Pd", "S", "S", "S", "S", "Pd", "Pd", "S", "S", "S", "S", "Pd", "Pd", "S", "S", "S", "S", "Pd", "Pd", "S", "S", "S", "S", "Pd", "Pd", "S", "S", "S", "S"], "cell": [[11.908436, 0.0, 0.0], [-2.489024, 17.553904, 0.0], [0.0, 0.0, 21.881202]], "positions": [[6.716442, 13.479808, 7.00914], [7.16225, 15.276752, 8.534787], [6.714083, 13.491091, 10.233659], [7.667059, 10.428168, 7.009677], [8.109436, 12.220849, 8.542775], [7.66403, 10.423642, 10.240349], [8.619564, 7.373752, 7.00309], [9.061469, 9.168732, 8.535168], [8.607372, 7.37293, 10.222745], [9.565806, 4.317321, 7.011677], [10.008995, 6.111658, 8.535482], [9.568013, 4.321454, 10.250016], [10.516623, 1.270797, 7.008787], [10.960354, 3.061281, 8.54278], [10.513296, 1.263726, 10.24065], [3.502714, 14.242574, 7.00811], [3.944325, 16.038306, 8.536021], [3.506776, 14.248915, 10.240075], [4.451006, 11.189542, 7.010827], [4.894541, 12.983977, 8.538811], [4.453958, 11.189238, 10.247564], [5.401735, 8.13924, 7.0], [5.845951, 9.930965, 8.535054], [5.40914, 8.131981, 10.219667], [6.349601, 5.076012, 7.009275], [6.794846, 6.873935, 8.52418], [6.354606, 5.088066, 10.241773], [7.301515, 2.03235, 7.009673], [7.746804, 3.823125, 8.542584], [7.302428, 2.025595, 10.23494], [5.764735, 16.531658, 7.00488], [8.695994, 0.771408, 8.534244], [5.765192, 16.534222, 10.234003], [0.287462, 15.002183, 7.005808], [0.732957, 16.800348, 8.529278], [0.296191, 15.006718, 10.223273], [1.237572, 11.950919, 7.011198], [1.68586, 13.74432, 8.536248], [1.237628, 11.953032, 10.24433], [2.188956, 8.902427, 7.004159], [2.632253, 10.692917, 8.541116], [2.189243, 8.891188, 10.228724], [3.13871, 5.84385, 7.008778], [3.582352, 7.638754, 8.530128], [3.13434, 5.852786, 10.243327], [4.087656, 2.795391, 7.012641], [4.530083, 4.587437, 8.544547], [4.087307, 2.792626, 10.247052], [2.553733, 17.296814, 7.005822], [5.480497, 1.533985, 8.539431], [2.546787, 17.294654, 10.242744], [9.928574, 12.713777, 7.012819], [-1.534439, 14.508116, 8.53726], [9.931421, 12.720437, 10.247884], [-1.028067, 9.667657, 7.007027], [-0.58422, 11.45757, 8.542596], [-1.022504, 9.658383, 10.238404], [-0.079456, 6.607769, 7.003815], [0.366244, 8.405133, 8.527735], [-0.079502, 6.620609, 10.228122], [0.872416, 3.55735, 7.009992], [1.316852, 5.352782, 8.536488], [0.877052, 3.561053, 10.239719], [1.823057, 0.505591, 7.004274], [2.267494, 2.298497, 8.53772], [1.816321, 0.49922, 10.223584], [8.98122, 15.765588, 7.006216], [-0.000679, 0.006685, 8.532458], [8.984817, 15.770967, 10.24241], [4.980409, 15.212597, 14.196445], [3.815829, 11.456231, 14.200989], [5.22418, 9.75072, 14.881202], [2.396353, 13.16699, 13.558631], [5.424496, 13.013184, 14.856697], [2.195172, 9.902994, 13.578328], [7.39176, 10.194038, 14.206439], [6.229431, 6.438397, 14.202246], [7.636778, 4.732241, 14.871705], [4.807108, 8.152408, 13.580997], [7.836327, 7.995291, 14.861646], [4.611415, 4.882171, 13.566174], [9.805377, 5.178464, 14.206538], [8.641119, 1.422059, 14.197392], [7.561707, 17.267228, 14.861292], [7.232634, 3.142598, 13.555499], [10.250103, 2.977234, 14.85731], [4.531358, 17.418898, 13.562171], [0.228245, 12.706739, 14.204801], [-0.928109, 8.946682, 14.207165], [0.478277, 7.238302, 14.869887], [9.562649, 10.658291, 13.561722], [0.679276, 10.508656, 14.86358], [9.368772, 7.388387, 13.594208], [2.639544, 7.690642, 14.204272], [1.48489, 3.9274, 14.209016], [2.896882, 2.226412, 14.881169], [0.069687, 5.632968, 13.575325], [3.092833, 5.488461, 14.85379], [-0.137455, 2.37389, 13.57184], [5.059483, 2.676446, 14.199653], [1.403308, 16.469567, 14.201248], [2.814025, 14.762344, 14.864144], [2.487409, 0.633825, 13.573021], [5.506086, 0.47313, 14.853522], [-0.229017, 14.914615, 13.585371], [0.308079, 0.167391, 14.200029], [8.563317, 13.960015, 14.20376], [9.972897, 12.253914, 14.868962], [7.151512, 15.667863, 13.554956], [-1.74226, 15.52256, 14.871416], [6.94639, 12.396224, 13.581068]]}}, "run_times": ["r²SCAN+rVV10 relaxation of a free sheet in VASP, on 10×10 k-points (3 atoms): 328 s on 16 vCPUs (Intel Xeon).", "r²SCAN and HSE06 bands of a free sheet in VASP, on 18×18 k-points (3 atoms): 591 s on 16 vCPUs (AMD EPYC).", "r²SCAN bands of a free sheet with spin–orbit coupling in VASP, on 36×36 k-points (3 atoms): 524 s on 16 vCPUs (AMD EPYC).", "r²SCAN+rVV10 relaxation of a free sheet in VASP, on 6×6 k-points (6 atoms): 737 s on 16 vCPUs (Intel Xeon).", "r²SCAN and HSE06 bands of a free sheet in VASP, on 10×8 k-points (6 atoms): 448 s on 16 vCPUs (Intel Xeon).", "r²SCAN bands of a free sheet with spin–orbit coupling in VASP, on 20×16 k-points (6 atoms): 824 s on 16 vCPUs (Intel Xeon).", "r²SCAN+rVV10 search for the stack's spacing in VASP, on 2×2 k-points (111 atoms): 1,945 s on 60 vCPUs (AMD EPYC).", "r²SCAN+rVV10 relaxation of the stack in VASP, on 2×2 k-points (111 atoms): 2,216 s on 60 vCPUs (Intel Xeon).", "r²SCAN+rVV10 energy and dipole of the stack in VASP, on 2×2 k-points (111 atoms): 3,095 s on 60 vCPUs (AMD EPYC).", "r²SCAN+rVV10 energy and dipole of the stack's lower sheet in VASP, on 2×2 k-points (69 atoms): 619 s on 60 vCPUs (Intel Xeon).", "r²SCAN+rVV10 energy and dipole of the stack's upper sheet in VASP, on 2×2 k-points (42 atoms): 336 s on 60 vCPUs (Intel Xeon)."]}